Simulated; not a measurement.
{"formula": "Zr3Al", "space_group": "I4/mmm", "property": "relaxed structure and formation energy", "method": {"name": "r²SCAN", "program": "dft", "known_error": "On alloys and other crystals with few anions or none in our tests, it missed measured formation enthalpies by 0.05 eV per atom and volumes by 1.5% on average. Its competing phases and elements may have used any of our builds. Put on one zero, their energies agreed within 0.13 meV per atom in nine of ten, but about one magnetic run in fifty ended in another state."}, "notes": ["A learned potential took the relaxation's first steps, and DFT finished it. No distortion of lower symmetry was looked for, except any that an order of spins or orbitals brings, so the crystal may be unstable against one.", "The hull is built from a list of measured and predicted phases of these elements, in the same method. Most of those were relaxed by a learned potential and then loosely by DFT, which in a few left the potential's cell as it was.", "In our tests the cohesive energies of 22 transition metals missed by 0.4 eV per atom on average, and a compound carries its elements' errors in proportion.", "The states at the Fermi level are averaged over about 0.1 eV.", "A label such as Zr1 counts that element's sites, in the structure's order.", "The formation energy is relative to ω-Zr (lower in r²SCAN than its usual form) and fcc Al."], "values": {"formation_energy_eV_per_atom": -0.275, "energy_above_hull_meV_per_atom": 34, "cohesive_energy_eV_per_atom": 5.44, "band_gap_eV": 0.0, "states_at_fermi_level_per_eV_per_atom": 0.94, "unenhanced_sommerfeld_coefficient_mJ_per_K2_per_mol_of_atoms": 2.21, "density_g_per_cm3": 5.89, "volume_Å3_per_atom": 21.18, "magnetic_order": "none", "dimensions_of_bonding": 3, "is_polar": false, "nearest_neighbours_Å": {"Zr–Al": 3.04, "Zr–Zr": 3.04}, "neighbours": {"Zr1": "4 Al at 3.04 Å and 8 Zr at 3.14 Å [cuboctahedron]", "Zr2": "8 Zr (4 at 3.04 and 4 at 3.14 Å) and 4 Al at 3.14 Å [cuboctahedron]", "Al": "12 Zr (4 at 3.04 and 8 at 3.14 Å) [cuboctahedron]"}, "lowest_mixture_of_other_formulas": [{"formula": "Zr4Al3", "space_group": "P6/mmm", "share_of_atoms": 0.583, "formation_energy_eV_per_atom": -0.512, "structure_is_from": "the Materials Project"}, {"formula": "Zr", "share_of_atoms": 0.417}], "energy_above_that_mixture_meV_per_atom": 23}, "measured": ["Measured on Zr3Al (Pm-3m): band gap 0 eV (a metal, no gap).", "Measured on Zr3Al (Pm-3m): density 5.971 g/cm³ (X-ray density).", "Measured on Zr3Al (Pm-3m): volume 21.18 Å³/atom (diffraction)."], "structure": {"cell": {"a": 4.295, "c": 9.185}, "sites": [["Zr", "2a", 0, 0, 0], ["Zr", "4d", 0, 0.5, 0.25], ["Al", "2b", 0, 0, 0.5]], "relaxed_in": "r²SCAN", "before_relaxation": {"source": "a calculated one from the Open Quantum Materials Database", "space_group": "I4/mmm", "cell": {"a": 4.305, "c": 9.187}, "sites": [["Zr", "2a", 0, 0, 0], ["Zr", "4d", 0, 0.5, 0.25], ["Al", "2b", 0, 0, 0.5]]}}, "notes_on_the_results": {"notes": ["The crystal lies 34 meV per atom above another structure of this formula, one from the Materials Project in space group Pm-3m. That structure has a formation energy of −0.309 eV per atom and 21.0 Å³ per atom, and is listed with 4 atoms in its primitive cell. On its own mesh of k-points, that structure's gap is zero in r²SCAN. The Materials Project or the COD lists a sample in that space group.", "No lower state came from starting with parallel or opposed spins."]}, "run_times": {"relaxation_and_ground_state": ["r²SCAN single point, 15 runs: from 6 s (4 atoms, 400 k-points, light settings) to 17 s (8 atoms, 196 k-points, spin-polarised, light settings) on 4 vCPUs (Intel Xeon), summing to 2.8 min.", "r²SCAN single point, 2 runs (8 atoms, 256 k-points, spin-polarised, light settings): 4 to 5 s each on 16 vCPUs (AMD EPYC).", "r²SCAN relaxation (4 atoms, 432 k-points, 4 steps): 9 s on 4 vCPUs (Intel Xeon).", "r²SCAN relaxation (4 atoms, 3,200 k-points, 4 steps): 8 s on 16 vCPUs (AMD EPYC).", "r²SCAN single point with band energies (4 atoms, 600 k-points, bands at 284 k-points): 16 s on 4 vCPUs (Intel Xeon).", "Together these used 17 vCPU-minutes."]}}